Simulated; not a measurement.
{"formula": "CaAgGa4", "space_group": "Cmcm", "property": "relaxed structure and formation energy", "method": {"name": "r²SCAN", "program": "dft", "known_error": "On alloys and other crystals with few anions or none in our tests, it missed measured formation enthalpies by 0.05 eV per atom and volumes by 1.5% on average. Its competing phases and elements may have used any of our builds. Put on one zero, their energies agreed within 0.13 meV per atom in nine of ten, but about one magnetic run in fifty ended in another state."}, "notes": ["A learned potential took the relaxation's first steps, and DFT finished it. No distortion of lower symmetry was looked for, except any that an order of spins or orbitals brings, so the crystal may be unstable against one.", "The hull is built from a list of measured and predicted phases of these elements, in the same method. Most of those were relaxed by a learned potential and then loosely by DFT, which in a few left the potential's cell as it was.", "In our tests the cohesive energies of 22 transition metals missed by 0.4 eV per atom on average, and a compound carries its elements' errors in proportion.", "The states at the Fermi level are averaged over about 0.1 eV.", "A label such as Ga1 counts that element's sites, in the structure's order.", "The formation energy is relative to fcc Ca, fcc Ag and α-Ga.", "Our list of phases has no other structure of this formula, so none was compared."], "structure": {"cell": {"a": 4.318, "b": 15.763, "c": 6.824}, "sites": [["Ca", "4c", 0, 0.3758, 0.25], ["Ag", "4c", 0, 0.727, 0.25], ["Ga", "4a", 0, 0, 0], ["Ga", "4c", 0, 0.5614, 0.25], ["Ga", "8f", 0, 0.1679, 0.0556]], "relaxed_in": "r²SCAN", "before_relaxation": {"source": "a calculated one from the Alexandria database", "space_group": "Cmcm", "cell": {"a": 4.372, "b": 15.964, "c": 6.884}, "sites": [["Ca", "4c", 0, 0.3752, 0.25], ["Ag", "4c", 0, 0.7263, 0.25], ["Ga", "4a", 0, 0, 0], ["Ga", "4c", 0, 0.5601, 0.25], ["Ga", "8f", 0, 0.1686, 0.055]]}}, "values": {"formation_energy_eV_per_atom": -0.261, "energy_above_hull_meV_per_atom": 90, "cohesive_energy_eV_per_atom": 2.98, "band_gap_eV": 0.0, "states_at_fermi_level_per_eV_per_atom": 0.24, "unenhanced_sommerfeld_coefficient_mJ_per_K2_per_mol_of_atoms": 0.56, "density_g_per_cm3": 6.1, "volume_Å3_per_atom": 19.35, "magnetic_order": "none", "dimensions_of_bonding": 3, "is_polar": false, "nearest_neighbours_Å": {"Ag–Ga": 2.61, "Ga–Ga": 2.65, "Ca–Ga": 2.93}, "neighbours": {"Ca": "13 Ga at 2.93 to 3.55 Å and 2 Ag at 3.19 Å", "Ag": "7 Ga (1 at 2.61, 2 at 2.66 and 4 at 2.70 Å) and 2 Ca at 3.19 Å", "Ga1": "6 Ga (2 at 2.67 and 4 at 2.92 Å) and 4 Ca at 3.38 Å", "Ga2": "1 Ag at 2.61 Å, 8 Ga (4 at 2.92 and 4 at 3.04 Å) and 3 Ca (1 at 2.93 and 2 at 3.55 Å)", "Ga3": "4 Ga (1 at 2.65, 1 at 2.67 and 2 at 3.04 Å), 3 Ag (1 at 2.66 and 2 at 2.70 Å) and 3 Ca (2 at 3.08 and 1 at 3.54 Å) [2 more Ga at 3.45 Å]"}, "lowest_mixture_of_other_formulas": [{"formula": "CaGa4", "space_group": "I4/mmm", "share_of_atoms": 0.833, "formation_energy_eV_per_atom": -0.422, "structure_is_from": "the Materials Project"}, {"formula": "Ag", "share_of_atoms": 0.167}], "energy_above_that_mixture_meV_per_atom": 90}, "notes_on_the_results": {"notes": ["No moments survive from a start with parallel spins.", "Its electrons could fill whole bands, but these overlap the next by at least 1.87 eV."]}, "run_times": {"relaxation_and_ground_state": ["The learned potential PET-MAD, first guess at the structure, which DFT may not use (12 atoms): 12 s on 4 vCPUs (AMD EPYC).", "r²SCAN single point, 3 runs (12 atoms): from 19 s (160 k-points, light settings) to 37 s (160 k-points, spin-polarised, light settings) on 4 vCPUs (Intel Xeon), summing to 88 s.", "r²SCAN single point (12 atoms, 384 k-points): 19 s on 16 vCPUs (Intel Xeon).", "r²SCAN relaxation, 2 runs (12 atoms): 9 s (162 k-points, 6 steps) and 29 s (384 k-points, 5 steps) on 16 vCPUs.", "r²SCAN single point with band energies (12 atoms, 200 k-points, bands at 190 k-points): 23 s on 16 vCPUs (Intel Xeon).", "Together these used 28 vCPU-minutes."]}}